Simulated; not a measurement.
{"formula": "LaNiRu", "space_group": "Imma", "property": "magnetic ground state among collinear orders", "method": {"name": "r²SCAN", "program": "dft", "known_error": "On metals of V to Ni other than oxides and halides in our tests, it told rightly whether a magnet has a net moment or is an antiferromagnet in 82 of 96, made strong magnets' net moments 14% too large on average, and gave moments to 13 of 22 that have no magnetic order. Its competing phases and elements may have used any of our builds. Put on one zero, their energies agreed within 0.13 meV per atom in nine of ten, but about one magnetic run in fifty ended in another state."}, "notes": ["The moments are spins alone, and a site's is that within a sphere whose radius is about 0.4 of its atom's shortest bond.", "Moments that are too large can reverse the polarisation's sign, as they do in iron.", "In our tests r²SCAN made most magnetic metals' net moments too large, a few by over half. A weak moment can be several times too large, and even a large one may not be real."], "caution": "Some of these results are doubtful; see the notes after them.", "values": {"magnetic_order": "ferromagnetic", "kind_of_order_is_decided_in_this_method": false, "net_moment_μB_per_formula_unit": 0.15, "magnetisation_T": 0.034, "site_moments_μB": {"Ni": 0.15, "Ru": 0.05}, "spin_polarisation_at_fermi_level_percent": -13, "list_of_orders": [{"order": "parallel spins", "energy_meV_per_magnetic_atom": 0}, {"order": "no moments", "energy_meV_per_magnetic_atom": 1.5}]}, "structure": {"cell": {"a": 5.076, "b": 5.319, "c": 7.798}, "sites": [["La", "4e", 0, 0.25, 0.6206], ["Ni", "4a", 0, 0, 0], ["Ru", "4c", 0.25, 0.25, 0.25]], "relaxed_in": "r²SCAN", "starting_structure": "a calculated one from the Open Quantum Materials Database"}, "ground_state": {"method": "r²SCAN", "program": "dft", "energy_above_hull_meV_per_atom": 0}, "notes_on_the_results": {"notes": ["By their coarse meshes of k-points, the list's energies can be several meV off.", "The polarisation is averaged over about 0.1 eV, and is negative since it favours the minority spin.", "The magnetic order is undecided, since the lowest states are too close to rank with confidence. The values are for one of them. DFT often gives a metal weak moments that the real one lacks, so this one's may not be real.", "This is the lowest state found from eight collinear starts. The list's distances and energies, per Ni, are from rougher runs with fewer k-points, on the structure relaxed from parallel spins. With the full k-points, and relaxed only where that promised a gain, the best other state lies 1.5 meV per Ni higher."]}}